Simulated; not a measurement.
{"formula": "TiNbSi", "space_group": "Pnma", "property": "electric field gradients and quadrupole couplings", "method": {"name": "r²SCAN", "program": "dft", "known_error": "In our tests on 74 crystals, 83 quadrupole couplings of various elements lay typically 10% from the measured ones, and within 25% four times in five, though small ones can be far off."}, "notes": ["The gradients are for atoms at rest. Vzz is the tensor's principal value of largest size. A coupling is the size of eQVzz/h, for the isotope's tabulated quadrupole moment Q (Stone, IAEA, INDC(NDS)-0833, 2021)."], "caution": "Some of these results are doubtful; see the notes after them.", "structure": {"cell": {"a": 6.74, "b": 3.476, "c": 8.347}, "sites": [["Ti", "4c", 0.0495, 0.25, 0.1694], ["Nb", "4c", 0.1346, 0.25, 0.5636], ["Si", "4c", 0.2413, 0.25, 0.8617]], "relaxed_in": "r²SCAN", "starting_structure": "a calculated one from the Alexandria database"}, "values": {"sites": {"Ti": {"Vzz_1e21_V_per_m2": 1.47, "asymmetry": 0.87, "isotope": "49Ti", "quadrupole_coupling_size_MHz": 8.8, "highest_NQR_line_MHz": 1.73}, "Nb": {"Vzz_1e21_V_per_m2": 2.06, "asymmetry": 0.67, "Vzz_axis": "towards a neighbouring Si", "isotope": "93Nb", "quadrupole_coupling_size_MHz": 15.9, "highest_NQR_line_MHz": 2.56}, "Si": {"Vzz_1e21_V_per_m2": -2.71, "asymmetry": 0.06}}}, "ground_state": {"method": "r²SCAN", "program": "dft", "energy_above_hull_meV_per_atom": 78, "magnetic_order": "none"}, "notes_on_the_results": {"notes": ["By Löwdin's projections, Nb's d orbitals hold 4.50 electrons, and dxy + dx²−y² − (dxz + dyz)/2 − dz² is +0.05, with z along the axis of Vzz. These counts move charge from anions to cations, so they compare only between sites with like neighbours, and to about 0.03 electron. A positive imbalance makes Vzz more positive, but uneven p orbitals, which aren't counted, often outweigh it.", "At Ti and Si, a coarser mesh of k-points may change the gradient by up to a quarter, or by 0.04 × 10²¹ V/m² where it is small.", "Where the asymmetry is near 1, Vzz's sign and axis say little.", "The remaining notes are on the crystal's structure and ground state.", "The crystal lies 78 meV per atom above another structure of this formula, one from OQMD in space group P-62m."]}, "run_times": {"this_property": ["r²SCAN single point with electric field gradients (12 atoms, 900 k-points): 12 s on 16 vCPUs (AMD EPYC).", "r²SCAN single point with electric field gradients (12 atoms, 420 k-points): 24 s on 4 vCPUs (AMD EPYC).", "r²SCAN single point (12 atoms, 420 k-points): 33 s on 4 vCPUs (AMD EPYC).", "Together these used 7.0 vCPU-minutes."]}}